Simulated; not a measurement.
{"material": "amorphous Ca₀.₅P₀.₅O₁.₅N₀.₁₇ on Ge", "family": "amorphous insulators on silicon, germanium and other cubic channels", "design": {"channel": "Ge", "host": "Ca", "guest": "P", "share": 0.5, "nitrogen": 0.1}, "what": "one cell of amorphous Ca₀.₅P₀.₅O₁.₅N₀.₁₇", "formula": "Ca21N7O63P21", "method": "Quenched from the melt with the learned potential PET-MAD, which also gave the vibrations, and relaxed with its cell in r²SCAN (our DFT code). The gap with vibrations is from one snapshot, so its difference from the gap at rest is noisy. A gap is at Γ. It passes over one filled level for every 20 anions, and up to as many empty ones that are spread over fewer than ten atoms. The optical permittivity is from r²SCAN in VASP.", "check_against_measurements": {"summary": "This method failed its check, against internal photoemission from one group on 12 channels and photoemission from seven groups on silicon. Between channels, a change in the insulator's conduction edge over the channel's valence edge was 0.68 eV off (root mean square), where 0.5 was allowed and predicting no change gives 0.70. A change of insulator was 0.69 eV off for electrons, against 0.64, and 0.87 for holes, against 0.92. Without silica, both were about twice as far off as predicting no change. Against internal photoemission, the conduction edges of insulators other than silica lay 0.5 eV too low on silicon, on average, and 0.5 eV too high on germanium. Barriers for holes were 0.7 eV too high on average, and Al₂O₃'s and HfO₂'s on silicon 0.9 to 2.3 eV too high. Nine of the alloy channels weren't compared, SiGe among them. The channel's gap, which the barrier for electrons subtracts, is unchecked, as are the density, the permittivity and the bonds.", "properties": {}}, "caveats": ["By our own rule, a cell is partly crystallised if its cations' strongest Bragg peak is over half a perfect crystal's. Glassy ones have 0.15 to 0.4 of it, and some lie between.", "The hybrid's gaps of these glasses can miss those of real films by about 2 eV either way. Silica's is 9.9 eV against a measured 8.9 (Afanas'ev and Stesmans, 2000)."], "quench_ps": 13.8, "partly_crystallised": false, "density_g_cm3": 2.492, "optical_permittivity_zz": 2.448, "gap_ev": {"r2scan": 4.308, "hse06": 5.195, "dielectric_dependent_pbe0": 7.365, "dielectric_dependent_pbe0_with_vibrations": 7.606}, "cations": {"Ca": {"anions_around": 6.286, "median_bond_angstrom": 2.398}, "P": {"anions_around": 4.0, "median_bond_angstrom": 1.539}}, "largest_force_left_ev_angstrom": 0.065, "structure_from_learned_potential": {"lattice_angstrom": [[12.19, 0.0, 0.0], [0.0, 12.19, 0.0], [0.0, 0.0, 12.19]], "sites_fractional": [["P", 0.4565, 0.473, 0.0979], ["Ca", 0.0998, 0.9969, 0.79], ["O", 0.4048, 0.9462, 0.6529], ["P", 0.3378, 0.0888, 0.8762], ["N", 0.7799, 0.2289, 0.7725], ["O", 0.4221, 0.7407, 0.1424], ["P", 0.2907, 0.4194, 0.6939], ["P", 0.1117, 0.8636, 0.0594], ["P", 0.7373, 0.1251, 0.291], ["O", 0.596, 0.7306, 0.9446], ["Ca", 0.0816, 0.3755, 0.0498], ["O", 0.2865, 0.496, 0.5931], ["O", 0.2566, 0.2966, 0.0951], ["O", 0.6545, 0.1718, 0.3852], ["O", 0.7327, 0.781, 0.5179], ["O", 0.9728, 0.1359, 0.7956], ["O", 0.092, 0.5885, 0.0087], ["O", 0.2668, 0.2983, 0.301], ["O", 0.8697, 0.454, 0.4654], ["P", 0.7903, 0.4933, 0.378], ["O", 0.3121, 0.3008, 0.6474], ["O", 0.7949, 0.311, 0.976], ["O", 0.3968, 0.9443, 0.1632], ["P", 0.1397, 0.086, 0.5028], ["O", 0.3081, 0.6071, 0.3341], ["P", 0.4306, 0.8396, 0.2217], ["N", 0.3628, 0.8155, 0.3327], ["O", 0.7032, 0.1768, 0.1832], ["O", 0.952, 0.2941, 0.6669], ["P", 0.3338, 0.886, 0.7364], ["O", 0.7391, 0.3049, 0.5796], ["Ca", 0.6283, 0.8949, 0.4106], ["P", 0.5623, 0.5754, 0.4628], ["Ca", 0.3185, 0.1276, 0.1757], ["O", 0.7857, 0.0995, 0.9368], ["O", 0.2173, 0.8024, 0.0322], ["Ca", 0.4153, 0.1397, 0.609], ["P", 0.9906, 0.6577, 0.0032], ["O", 0.3325, 0.9551, 0.8511], ["Ca", 0.8355, 0.4431, 0.6532], ["Ca", 0.8617, 0.9455, 0.9988], ["P", 0.8706, 0.5459, 0.1655], ["O", 0.2282, 0.1279, 0.8315], ["O", 0.1395, 0.0904, 0.1719], ["O", 0.5546, 0.8476, 0.2505], ["O", 0.2166, 0.8786, 0.6957], ["Ca", 0.4885, 0.3232, 0.8537], ["O", 0.7818, 0.6236, 0.6464], ["N", 0.5779, 0.6396, 0.5793], ["P", 0.5242, 0.1427, 0.3867], ["Ca", 0.6271, 0.0394, 0.8124], ["O", 0.4314, 0.134, 0.8063], ["O", 0.5052, 0.469, 0.461], ["O", 0.5054, 0.6611, 0.3808], ["Ca", 0.4032, 0.81, 0.9685], ["Ca", 0.2479, 0.6351, 0.1457], ["O", 0.9328, 0.4426, 0.1458], ["Ca", 0.3445, 0.3748, 0.452], ["P", 0.6527, 0.8511, 0.9545], ["N", 0.7097, 0.8612, 0.0713], ["Ca", 0.6251, 0.6968, 0.1351], ["O", 0.3808, 0.777, 0.7763], ["O", 0.3909, 0.4173, 0.2003], ["O", 0.624, 0.2119, 0.9123], ["N", 0.09, 0.9775, 0.9934], ["O", 0.6343, 0.3768, 0.7377], ["O", 0.5134, 0.0351, 0.4536], ["O", 0.9363, 0.652, 0.1259], ["P", 0.6781, 0.2726, 0.6839], ["O", 0.8526, 0.1487, 0.3313], ["P", 0.896, 0.1849, 0.7111], ["Ca", 0.8963, 0.2437, 0.4784], ["N", 0.7002, 0.5794, 0.4399], ["O", 0.7164, 0.0013, 0.2896], ["O", 0.5963, 0.1796, 0.6723], ["O", 0.4688, 0.2336, 0.4505], ["O", 0.8599, 0.5722, 0.2955], ["Ca", 0.0148, 0.0262, 0.297], ["O", 0.8655, 0.1143, 0.6148], ["Ca", 0.6841, 0.3649, 0.126], ["Ca", 0.4026, 0.6258, 0.6678], ["O", 0.3888, 0.4586, 0.7644], ["Ca", 0.1297, 0.2477, 0.7302], ["N", 0.7294, 0.8728, 0.8498], ["Ca", 0.5937, 0.0074, 0.1327], ["O", 0.5484, 0.9338, 0.9512], ["O", 0.9059, 0.632, 0.9174], ["O", 0.1147, 0.093, 0.6262], ["O", 0.1167, 0.9697, 0.4546], ["P", 0.0598, 0.0874, 0.0724], ["O", 0.5516, 0.5272, 0.1562], ["O", 0.0812, 0.8618, 0.1788], ["P", 0.7499, 0.2159, 0.9121], ["O", 0.1858, 0.4603, 0.1907], ["O", 0.2658, 0.1013, 0.4903], ["O", 0.0679, 0.167, 0.4382], ["O", 0.7327, 0.4091, 0.3117], ["P", 0.3709, 0.6966, 0.3897], ["O", 0.4878, 0.1288, 0.2686], ["O", 0.9467, 0.0604, 0.1233], ["Ca", 0.2926, 0.909, 0.4908], ["O", 0.0138, 0.7859, 0.9944], ["O", 0.3577, 0.0988, 0.996], ["Ca", 0.7509, 0.693, 0.8286], ["O", 0.5044, 0.3788, 0.0295], ["O", 0.3491, 0.7179, 0.511], ["O", 0.0612, 0.1931, 0.0076], ["P", 0.7072, 0.6667, 0.555], ["O", 0.7584, 0.5514, 0.1152], ["O", 0.375, 0.5453, 0.0389], ["P", 0.2689, 0.367, 0.1973], ["O", 0.1844, 0.4172, 0.7599]]}, "structure_after_r2scan": {"lattice_angstrom": [[12.332, 0.487, 0.488], [0.487, 12.14, 0.379], [0.488, 0.379, 11.613]], "sites_fractional": [["P", 0.4812, 0.5059, 0.0773], ["Ca", 0.0978, 0.9683, 0.7836], ["O", 0.4208, 0.933, 0.6417], ["P", 0.3319, 0.0703, 0.8662], ["N", 0.7371, 0.178, 0.7755], ["O", 0.4577, 0.7593, 0.1519], ["P", 0.252, 0.4039, 0.7146], ["P", 0.1225, 0.8747, 0.0603], ["P", 0.7342, 0.1443, 0.2954], ["O", 0.6397, 0.7369, 0.9451], ["Ca", 0.1237, 0.4089, 0.0007], ["O", 0.2558, 0.4979, 0.6198], ["O", 0.3019, 0.3197, 0.0671], ["O", 0.6365, 0.1903, 0.3857], ["O", 0.7093, 0.7574, 0.5578], ["O", 0.9342, 0.0752, 0.8106], ["O", 0.1142, 0.6042, 0.9635], ["O", 0.2764, 0.3223, 0.284], ["O", 0.8814, 0.4459, 0.4518], ["P", 0.7998, 0.4915, 0.3705], ["O", 0.2702, 0.2946, 0.652], ["O", 0.7432, 0.3179, 0.932], ["O", 0.4075, 0.9616, 0.1967], ["P", 0.128, 0.0847, 0.5006], ["O", 0.3165, 0.5918, 0.3606], ["P", 0.4456, 0.8475, 0.2429], ["N", 0.355, 0.8002, 0.3402], ["O", 0.7146, 0.2077, 0.1829], ["O", 0.9173, 0.2618, 0.7046], ["P", 0.3566, 0.8697, 0.7375], ["O", 0.7255, 0.3059, 0.587], ["Ca", 0.6352, 0.9107, 0.433], ["P", 0.5639, 0.5538, 0.4746], ["Ca", 0.3161, 0.1354, 0.1839], ["O", 0.769, 0.1102, 0.9875], ["O", 0.2311, 0.8068, 0.0464], ["Ca", 0.3877, 0.1365, 0.6015], ["P", 0.0144, 0.6811, 0.973], ["O", 0.3561, 0.9356, 0.8553], ["Ca", 0.7735, 0.399, 0.744], ["Ca", 0.8759, 0.9611, 0.9908], ["P", 0.8927, 0.5526, 0.1424], ["O", 0.2322, 0.0931, 0.7979], ["O", 0.14, 0.1127, 0.1616], ["O", 0.5595, 0.8466, 0.2889], ["O", 0.2403, 0.8638, 0.705], ["Ca", 0.4443, 0.2957, 0.8994], ["O", 0.7651, 0.5802, 0.6667], ["N", 0.5667, 0.6032, 0.5999], ["P", 0.5126, 0.1606, 0.3752], ["Ca", 0.606, 0.0268, 0.792], ["O", 0.4274, 0.1224, 0.7968], ["O", 0.5109, 0.4499, 0.4695], ["O", 0.505, 0.6457, 0.3904], ["Ca", 0.4469, 0.7863, 0.9648], ["Ca", 0.2769, 0.6584, 0.1694], ["O", 0.9667, 0.4514, 0.123], ["Ca", 0.3323, 0.4027, 0.4482], ["P", 0.6768, 0.8605, 0.9576], ["N", 0.7269, 0.8684, 0.0775], ["Ca", 0.6532, 0.7053, 0.1526], ["O", 0.4082, 0.7578, 0.7774], ["O", 0.4046, 0.4467, 0.1806], ["O", 0.5887, 0.1822, 0.9456], ["N", 0.1113, 0.9909, 0.9868], ["O", 0.5826, 0.3298, 0.7456], ["O", 0.502, 0.0474, 0.4409], ["O", 0.9536, 0.6614, 0.1015], ["P", 0.6481, 0.2451, 0.6723], ["O", 0.842, 0.1567, 0.3451], ["P", 0.8691, 0.1448, 0.7221], ["Ca", 0.8928, 0.2541, 0.4859], ["N", 0.7002, 0.57, 0.4443], ["O", 0.7166, 0.0208, 0.2909], ["O", 0.5887, 0.1532, 0.6324], ["O", 0.4408, 0.2452, 0.4421], ["O", 0.8622, 0.578, 0.2769], ["Ca", 0.0073, 0.0395, 0.2941], ["O", 0.8594, 0.0973, 0.6083], ["Ca", 0.699, 0.3873, 0.117], ["Ca", 0.3868, 0.5936, 0.6999], ["O", 0.3432, 0.4229, 0.7933], ["Ca", 0.0948, 0.2279, 0.7663], ["N", 0.7476, 0.8985, 0.8424], ["Ca", 0.6123, 0.0339, 0.1214], ["O", 0.5599, 0.9315, 0.9604], ["O", 0.9346, 0.6788, 0.8834], ["O", 0.0955, 0.0953, 0.6299], ["O", 0.1077, 0.9681, 0.4622], ["P", 0.0724, 0.1062, 0.056], ["O", 0.5705, 0.5423, 0.144], ["O", 0.0699, 0.8721, 0.1816], ["P", 0.7097, 0.2006, 0.9199], ["O", 0.207, 0.4871, 0.1539], ["O", 0.2537, 0.0902, 0.4821], ["O", 0.0622, 0.1698, 0.4264], ["O", 0.7453, 0.4162, 0.3019], ["P", 0.374, 0.6825, 0.4086], ["O", 0.4919, 0.1595, 0.2485], ["O", 0.9563, 0.0888, 0.1075], ["Ca", 0.2826, 0.8979, 0.499], ["O", 0.0402, 0.8077, 0.977], ["O", 0.3296, 0.0972, 0.9892], ["Ca", 0.7826, 0.7253, 0.7931], ["O", 0.5275, 0.4165, 0.999], ["O", 0.3461, 0.7005, 0.5357], ["O", 0.0826, 0.2084, 0.9716], ["P", 0.6922, 0.6353, 0.5758], ["O", 0.7867, 0.5576, 0.0868], ["O", 0.4075, 0.5969, 0.0213], ["P", 0.2918, 0.3913, 0.1723], ["O", 0.1447, 0.3991, 0.7933]]}, "run_times": ["r²SCAN and HSE06 on the channel's crystal in our DFT code (8 atoms): 44 s on 16 vCPUs (Intel Xeon).", "melt, quench and vibrations of the glass with PET-MAD, 6 runs (112 atoms): 1,315 to 1,462 s each on 4 vCPUs (Intel Xeon).", "r²SCAN relaxation of the glass in our DFT code, 6 runs (112 atoms): 296 to 621 s each on 16 vCPUs (AMD EPYC, Intel Xeon).", "levels of the glass in our DFT code, once with HSE06 and twice with dielectric-dependent PBE0, 6 runs (112 atoms): 212 to 486 s each on 16 vCPUs (AMD EPYC).", "melt and quench of the insulator on the channel with PET-MAD, 10 runs (242 atoms): 621 to 2,629 s each on 16 vCPUs (AMD EPYC, Intel Xeon).", "r²SCAN relaxation of the stack in our DFT code, 10 runs (242 atoms): 338 to 1,122 s each on 16 vCPUs (AMD EPYC, Intel Xeon)."]}